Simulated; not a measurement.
{"formula": "La2SnBr8", "space_group": "C2/m", "property": "spin–orbit splittings at the band edges", "method": {"name": "r²SCAN with spin–orbit coupling", "program": "dft", "known_error": "In our tests on 11 semiconductors with no atom heavier than tellurium, r²SCAN's split-off energies were typically 5% under the measured ones (in Carrier and Wei, arXiv:cond-mat/0403409), while its gaps are usually too narrow, and its spin splittings have had only one test against measurement (Sakano et al., arXiv:1205.3005)."}, "notes": ["The bands, and so the gap, were made self-consistent with spin–orbit coupling, with no atom moved.", "The crystal has an inversion, which with time reversal keeps every level twofold, so no band's spins are split.", "Coordinates of k are in the reciprocal axes of the conventional cell.", "The remaining notes are on the crystal's structure and ground state.", "The gap of a halide in r²SCAN+rVV10 is typically 25 to 35% too narrow, by our tests."], "values": {"r²SCAN_gap_without_the_coupling_eV": 2.7, "r²SCAN_gap_with_the_coupling_eV": 2.68, "valence_top_at": "near k = (0.96, 0.26, −0.5)", "conduction_bottom_at": "Γ", "valence_spin_splitting_meV": 0, "valence_spin_splitting_coefficient_α_eV_Å": 0, "conduction_spin_splitting_meV": 0, "conduction_spin_splitting_coefficient_α_eV_Å": 0}, "structure": {"cell": {"a": 21.644, "b": 4.271, "c": 7.728, "beta": 90.85}, "sites": [["La", "4i", 0.3395, 0, 0.6716], ["Sn", "2a", 0, 0, 0], ["Br", "4i", 0.1084, 0, 0.5445], ["Br", "4i", 0.1385, 0, 0.0383], ["Br", "4i", 0.264, 0, 0.3126], ["Br", "4i", 0.4824, 0, 0.7404]], "relaxed_in": "r²SCAN+rVV10", "starting_structure": "a calculated one from the Alexandria database"}, "ground_state": {"method": "r²SCAN+rVV10", "program": "dft", "energy_above_hull_meV_per_atom": 45, "magnetic_order": "none"}, "notes_on_the_results": {"notes": ["Without the coupling, neither edge is a threefold level that lies clear of the other bands, so no split-off energy is given."]}, "run_times": {"this_property": ["r²SCAN single point, 2 runs (11 atoms): 18 s (36 k-points) and 30 s (135 k-points) on 4 vCPUs (Intel Xeon).", "r²SCAN single point with band energies (11 atoms, 36 k-points, bands at 63 k-points): 18 s on 16 vCPUs (Intel Xeon).", "r²SCAN single point with band energies (11 atoms, 36 k-points, bands at 40 k-points): 28 s on 4 vCPUs (Intel Xeon).", "r²SCAN+SOC single point with band energies (11 atoms, 36 k-points, with a search for the band edges over many further k-points): 14 s on 16 vCPUs (Intel Xeon).", "Together these used 14 vCPU-minutes."]}}